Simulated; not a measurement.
{"material": "amorphous SiO₂/largely crystalline HfO₂ with an oxide layer of 75% Bi and 25% La", "family": "dipole layers between amorphous silica and largely crystalline hafnia", "design": {"dopant": "La", "codopant": "Bi", "share": 75}, "added_cations_1e14_per_cm2": {"Bi": 5.44, "La": 1.81}, "method": "Learned potentials made this structure. NEP89 quenched the two films, and PET-MAD relaxed them, and then, with every mass set to 25 u, melted the middle of the stack at 5000 K, held it at 3200 K for 4.5 ps, cooled it to 1400 K in 9 ps and then to 100 K, and relaxed it. r²SCAN at 500 eV (PAW, Γ point, dipole correction) then relaxed it for up to 12 steps, towards 0.12 eV/Å. Atoms tagged 0 stayed where the potentials put them, and those tagged 2 moved as one body. The undoped stacks' and crystalline oxides' values were calculated beforehand in the DFT code, with the same PAW files. A threshold shift is the vacuum step of a blank, which is the same stack with a layer of HfO₂, less this stack's.", "check_against_measurements": "This method missed its check: for six elements, differences between mean shifts were 0.32 V off, where 0.25 was allowed and predicting no change gives 0.44. That supports a large change's direction, and not its size. The other quantities are unchecked. No measured shift was compared for Bi.", "limits": "There is no silicon channel, gate metal or fixed charge, and the layer was put at the interface by hand. The potentials have no explicit long-range electrostatics. PET-MAD's energies favour large dipoles more than r²SCAN's do, so it probably exaggerates differences between layers. The slab's free faces can set its gap. The melt's height is fixed by an assumed volume for each oxide, which the added thickness mostly repeats.", "note": "This is one small glass. Its step scatters from glass to glass by 0.6 to 1.2 V, depending on the layer, so only the mean of many is a prediction. A state's shares are as the DFT code divides it among the atoms, and another division would give other shares.", "zero_of_the_shifts": "The blank only adds HfO₂ to HfO₂, which should shift nothing, yet its vacuum step lies 0.26 ± 0.05 V from that of the stack with no layer, for an unknown cause. So the zero of these shifts is unsure by about that much, and those from the blank were mostly more negative than the measured ones.", "threshold_shift_of_all_cells_V": {"mean": -0.705, "standard_error": 0.06, "cells": 126, "mean_from_the_stack_with_no_layer": -0.448}, "r2SCAN": {"vacuum_step_hafnia_less_silica_eV": -0.488, "slab_gap_eV": 3.362, "highest_filled_state_shares": {"Si": 0.0, "O": 0.95, "Hf": 0.05, "Bi": 0.0, "La": 0.0}, "lowest_empty_state_shares": {"Si": 0.01, "O": 0.47, "Hf": 0.1, "Bi": 0.4, "La": 0.03}, "threshold_shift_V": -1.378, "largest_force_left_eV_per_angstrom": 0.086, "dopants": {"Bi": {"effective_coordination_number": 3.97, "oxygen_bond_angstrom": 2.246, "share_of_its_oxygens_on_Si": 0.45, "share_of_its_oxygens_on_Hf": 0.64}, "La": {"effective_coordination_number": 6.55, "oxygen_bond_angstrom": 2.472, "share_of_its_oxygens_on_Si": 0.33, "share_of_its_oxygens_on_Hf": 0.73}}, "Si_O_Si_bridges": 41, "oxygens_on_one_Si": 14, "O_O_bonds": 0}, "structure_from_the_learned_potentials": {"cell_angstrom": [10.5, 10.5, 30.0], "elements": "Si O O O O Si O Si O O O O O O O O Si O O O O Si Si O Si Si Si Si O O O O O O O O O Si O O O Si Si O O O Si O Si Si Si Si O O Si O O O O O O O Si Si O O Si Si O Si O O O O O O O Hf O O O O O O Hf Hf Hf Hf Hf Hf Hf O O Hf Hf Hf Hf Hf Hf Hf Hf Hf Hf O O O O O Hf O O O Hf O O Hf O O O O O O O O O O O O O Hf O O Hf O O O O O Hf O O O O O O Bi O Bi La O O Bi Bi La O O Bi O Bi O O O O O", "tags": "00000110011001011111111110001000100000011011111001110100100101001111111022111212111212111222212111111221221221112122111222122212221122221112211211111111111111111111", "positions_angstrom": [[9.438, 1.567, 7.524], [3.667, 6.087, 7.683], [10.252, 8.343, 5.903], [7.912, 2.169, 7.676], [0.241, 3.894, 8.805], [9.217, 6.64, 13.985], [8.75, 0.753, 13.581], [0.986, 3.529, 7.431], [6.335, 0.138, 7.438], [9.157, 5.05, 13.648], [5.655, 9.508, 10.416], [3.45, 8.221, 9.206], [4.907, 9.695, 5.546], [1.576, 7.229, 12.401], [9.073, 8.654, 8.402], [2.863, 5.538, 13.998], [3.056, 2.064, 11.784], [7.143, 0.746, 11.497], [1.588, 5.743, 10.033], [5.399, 6.869, 14.905], [2.705, 1.366, 13.255], [6.215, 8.006, 10.782], [8.546, 1.303, 12.05], [3.422, 3.602, 11.806], [0.096, 5.181, 9.789], [6.342, 1.71, 7.793], [2.511, 9.424, 8.616], [1.383, 8.343, 6.106], [10.323, 7.104, 15.082], [2.467, 2.821, 7.554], [5.47, 8.047, 7.486], [5.261, 2.635, 6.977], [8.428, 2.915, 12.1], [9.355, 0.16, 6.743], [1.267, 4.969, 6.757], [10.402, 2.577, 6.668], [9.43, 6.233, 9.143], [3.481, 10.419, 5.958], [10.253, 1.352, 8.917], [1.658, 10.205, 9.74], [5.417, 6.872, 9.844], [2.72, 5.62, 6.436], [6.354, 7.845, 13.977], [10.073, 4.688, 11.24], [5.866, 1.621, 9.367], [6.065, 7.663, 12.378], [3.121, 4.862, 15.436], [7.583, 8.795, 6.158], [6.082, 9.27, 6.623], [5.761, 0.629, 10.648], [5.832, 5.687, 15.996], [9.185, 7.744, 9.692], [2.229, 6.995, 5.673], [0.732, 9.503, 13.058], [9.071, 9.065, 6.814], [2.196, 9.582, 5.388], [9.486, 7.466, 12.636], [1.453, 8.596, 7.712], [3.56, 4.339, 5.77], [7.772, 7.879, 10.454], [3.37, 10.364, 7.598], [10.412, 8.373, 10.559], [4.518, 7.212, 8.495], [3.714, 2.834, 6.457], [9.92, 0.753, 11.308], [0.272, 2.948, 13.22], [0.324, 8.221, 12.126], [9.64, 3.912, 12.583], [2.722, 6.08, 16.508], [0.631, 0.902, 10.187], [4.423, 1.101, 11.496], [3.457, 1.497, 5.527], [0.217, 9.807, 22.586], [3.721, 2.033, 22.794], [8.987, 8.646, 20.913], [5.657, 6.413, 17.447], [6.318, 9.376, 14.543], [7.22, 0.56, 24.175], [5.39, 3.319, 20.899], [7.215, 9.806, 22.587], [1.437, 8.499, 16.892], [3.428, 2.964, 18.528], [5.795, 1.424, 14.647], [5.467, 6.967, 24.605], [8.495, 3.996, 17.182], [3.719, 0.559, 24.173], [7.472, 0.549, 15.25], [7.058, 2.301, 20.289], [2.426, 6.713, 18.444], [1.968, 8.398, 23.07], [8.968, 3.151, 23.09], [8.966, 4.525, 24.559], [1.969, 1.71, 24.61], [7.187, 9.608, 20.449], [5.468, 8.397, 23.07], [0.448, 9.069, 20.356], [2.149, 10.251, 17.715], [4.221, 0.243, 14.132], [1.205, 3.381, 17.396], [3.555, 4.0, 20.254], [3.817, 9.772, 20.399], [7.217, 5.817, 24.185], [3.717, 5.818, 24.184], [4.704, 4.537, 15.761], [8.967, 6.966, 24.605], [5.466, 9.772, 24.537], [3.28, 10.407, 15.858], [1.966, 4.525, 24.559], [5.469, 3.149, 23.091], [2.236, 8.471, 21.042], [8.353, 5.418, 18.693], [8.234, 0.668, 19.539], [0.217, 5.816, 24.183], [1.857, 3.432, 21.003], [3.716, 4.557, 22.605], [0.219, 0.56, 24.173], [10.417, 9.793, 18.537], [9.875, 2.843, 18.491], [6.769, 3.013, 18.428], [0.217, 4.558, 22.604], [5.468, 4.525, 24.559], [7.218, 4.559, 22.604], [6.937, 8.409, 18.766], [0.218, 2.035, 22.795], [8.971, 9.77, 24.538], [1.967, 6.966, 24.603], [8.465, 2.052, 16.32], [3.718, 7.281, 22.788], [0.217, 7.28, 22.787], [8.968, 8.396, 23.07], [8.723, 3.168, 20.974], [3.827, 5.859, 19.608], [1.97, 3.149, 23.09], [8.969, 1.709, 24.612], [7.218, 7.28, 22.787], [7.22, 2.035, 22.796], [5.789, 0.601, 20.489], [3.486, 8.483, 18.694], [9.393, 0.942, 17.849], [5.471, 1.71, 24.612], [1.969, 9.772, 24.538], [0.652, 7.285, 19.339], [1.978, 0.045, 19.747], [3.713, 9.806, 22.585], [1.547, 4.83, 18.731], [5.361, 9.058, 17.287], [6.608, 0.285, 17.1], [0.544, 1.018, 14.065], [10.296, 4.758, 20.28], [5.436, 8.543, 20.923], [2.38, 3.477, 15.776], [3.006, 5.722, 11.632], [6.497, 6.31, 19.384], [2.295, 7.838, 14.62], [1.74, 1.894, 10.835], [7.789, 7.245, 14.456], [9.801, 8.072, 17.015], [4.192, 0.243, 18.347], [5.019, 2.125, 17.318], [0.957, 1.29, 17.15], [3.876, 8.98, 13.496], [9.138, 9.999, 16.235], [7.245, 4.947, 15.952], [10.281, 4.427, 16.513]]}, "structure_after_r2SCAN": {"cell_angstrom": [10.5, 10.5, 30.0], "elements": "Si O O O O Si O Si O O O O O O O O Si O O O O Si Si O Si Si Si Si O O O O O O O O O Si O O O Si Si O O O Si O Si Si Si Si O O Si O O O O O O O Si Si O O Si Si O Si O O O O O O O Hf O O O O O O Hf Hf Hf Hf Hf Hf Hf O O Hf Hf Hf Hf Hf Hf Hf Hf Hf Hf O O O O O Hf O O O Hf O O Hf O O O O O O O O O O O O O Hf O O Hf O O O O O Hf O O O O O O Bi O Bi La O O Bi Bi La O O Bi O Bi O O O O O", "tags": "00000110011001011111111110001000100000011011111001110100100101001111111022111212111212111222212111111221221221112122111222122212221122221112211211111111111111111111", "positions_angstrom": [[9.438, 1.567, 7.524], [3.667, 6.087, 7.683], [10.252, 8.343, 5.903], [7.912, 2.169, 7.676], [0.241, 3.894, 8.805], [9.057, 6.563, 13.912], [8.66, 0.712, 13.543], [0.986, 3.529, 7.431], [6.335, 0.138, 7.438], [9.015, 4.988, 13.551], [5.617, 9.465, 10.41], [3.45, 8.221, 9.206], [4.907, 9.695, 5.546], [1.37, 7.103, 12.406], [9.073, 8.654, 8.402], [2.548, 5.38, 13.917], [3.036, 2.052, 11.728], [7.151, 0.681, 11.414], [1.587, 5.746, 10.002], [5.188, 6.632, 14.724], [2.59, 1.285, 13.137], [6.179, 7.957, 10.746], [8.528, 1.258, 12.009], [3.441, 3.577, 11.786], [0.095, 5.185, 9.778], [6.342, 1.71, 7.793], [2.511, 9.424, 8.616], [1.383, 8.343, 6.106], [10.162, 6.984, 15.017], [2.467, 2.821, 7.554], [5.47, 8.047, 7.486], [5.261, 2.635, 6.977], [8.396, 2.866, 11.997], [9.355, 0.16, 6.743], [1.267, 4.969, 6.757], [10.402, 2.577, 6.668], [9.43, 6.233, 9.143], [3.481, 10.419, 5.958], [10.253, 1.352, 8.917], [1.657, 10.19, 9.745], [5.401, 6.82, 9.814], [2.72, 5.62, 6.436], [6.191, 7.651, 13.908], [10.063, 4.68, 11.214], [5.836, 1.604, 9.355], [6.008, 7.524, 12.302], [2.78, 4.666, 15.338], [7.583, 8.795, 6.158], [6.082, 9.27, 6.623], [5.74, 0.589, 10.62], [5.534, 5.444, 15.832], [9.156, 7.735, 9.684], [2.229, 6.995, 5.673], [0.623, 9.42, 13.106], [9.071, 9.065, 6.814], [2.196, 9.582, 5.388], [9.299, 7.472, 12.61], [1.453, 8.596, 7.712], [3.56, 4.339, 5.77], [7.729, 7.861, 10.403], [3.37, 10.364, 7.598], [10.347, 8.383, 10.576], [4.518, 7.212, 8.495], [3.714, 2.834, 6.457], [9.947, 0.734, 11.319], [0.201, 2.927, 13.18], [0.19, 8.175, 12.147], [9.58, 3.874, 12.515], [2.412, 5.865, 16.437], [0.635, 0.897, 10.176], [4.394, 1.05, 11.465], [3.457, 1.497, 5.527], [-0.204, 9.5, 22.408], [3.3, 1.726, 22.616], [8.585, 8.359, 20.736], [5.342, 6.18, 17.268], [6.104, 9.181, 14.453], [6.799, 0.254, 23.996], [4.941, 3.028, 20.71], [6.795, 9.5, 22.409], [1.146, 8.305, 16.845], [3.033, 2.725, 18.329], [5.588, 1.229, 14.459], [5.047, 6.661, 24.427], [8.187, 3.807, 17.065], [3.298, 0.252, 23.995], [7.254, 0.38, 15.105], [6.63, 2.045, 20.131], [2.086, 6.525, 18.352], [1.547, 8.091, 22.892], [8.548, 2.844, 22.912], [8.546, 4.218, 24.381], [1.548, 1.404, 24.432], [6.809, 9.344, 20.287], [5.047, 8.091, 22.892], [0.06, 8.824, 20.209], [1.856, 10.073, 17.573], [4.032, 0.026, 13.951], [0.91, 3.172, 17.338], [3.118, 3.755, 20.079], [3.475, 9.521, 20.254], [6.796, 5.51, 24.006], [3.296, 5.511, 24.006], [4.37, 4.324, 15.61], [8.546, 6.66, 24.427], [5.046, 9.465, 24.359], [2.953, 10.197, 15.619], [1.545, 4.218, 24.381], [5.048, 2.843, 22.913], [1.838, 8.174, 20.851], [7.956, 5.157, 18.595], [7.823, 0.43, 19.392], [-0.203, 5.51, 24.005], [1.447, 3.111, 20.827], [3.295, 4.251, 22.427], [-0.202, 0.254, 23.995], [10.052, 9.602, 18.428], [9.574, 2.629, 18.386], [6.372, 2.773, 18.274], [-0.204, 4.252, 22.426], [5.047, 4.219, 24.38], [6.798, 4.253, 22.426], [6.56, 8.189, 18.589], [-0.203, 1.729, 22.616], [8.55, 9.463, 24.36], [1.546, 6.66, 24.425], [8.17, 1.871, 16.217], [3.297, 6.974, 22.61], [-0.204, 6.974, 22.608], [8.547, 8.09, 22.892], [8.304, 2.888, 20.799], [3.537, 5.625, 19.457], [1.549, 2.843, 22.912], [8.548, 1.403, 24.434], [6.797, 6.974, 22.609], [6.799, 1.728, 22.618], [5.365, 0.306, 20.344], [3.21, 8.26, 18.54], [9.049, 0.739, 17.747], [5.05, 1.403, 24.434], [1.548, 9.466, 24.36], [0.245, 7.064, 19.141], [1.659, -0.203, 19.597], [3.292, 9.499, 22.407], [1.27, 4.618, 18.697], [5.067, 8.874, 17.117], [6.288, 0.117, 16.931], [0.482, 1.01, 14.044], [9.883, 4.518, 20.136], [5.063, 8.238, 20.745], [2.012, 3.288, 15.653], [2.933, 5.701, 11.663], [6.047, 6.079, 19.251], [2.095, 7.722, 14.599], [1.745, 1.933, 10.738], [7.619, 7.087, 14.452], [9.491, 7.872, 16.929], [3.872, 0.041, 18.136], [4.685, 1.92, 17.116], [0.639, 1.087, 17.005], [3.695, 8.765, 13.326], [8.822, 9.804, 16.141], [6.934, 4.68, 15.785], [9.988, 4.28, 16.483]]}, "run_times": ["melt and quench of 2 cells with the learned potential PET-MAD, 64 runs (164 atoms): 2,636 to 8,797 s each on 4 vCPUs (AMD EPYC, Intel Xeon).", "r²SCAN relaxation, 127 runs (164 atoms): 116 to 1,249 s each on 16 vCPUs (AMD EPYC, Intel Xeon).", "HSE06 single point, 4 runs (164 atoms): 659 to 1,110 s each on 16 vCPUs (Intel Xeon)."]}